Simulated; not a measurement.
{"formula": "LaYIn2", "space_group": "P4/mmm", "property": "orbital make-up of the electronic states", "method": {"name": "r²SCAN, with Löwdin's projections of the states", "program": "our DFT code", "known_error": "In our tests on 61 crystals, our DFT code and VASP agreed within 0.05 eV on a centre and 1 point on a share nine times in ten, but another choice of orbitals often changes a share by 10 to 60% of itself, and typically moves a centre by 0.1 eV, or by 0.3 for an early metal's d and 0.7 for a metal's p."}, "notes": ["Our DFT code projects the states on free atoms' orbitals, made orthogonal by Löwdin's method, and our own script averages over energy, so counts and shares are approximate.", "A shell's centre is the mean energy of the middle 80% of its filled states, over all its element's atoms, and its marks are the means around their 10% and 90% points. Its count includes its share of the bonds, so a formally empty shell has one too.", "Energies are from the Fermi level, and states are counted down to −12 eV, or −17 for La 5d, Y 4d, In 5s and In 5p. A shell may have gaps between its marks, so its centre is a mean and needn't be a level. Weight in a distant band can pull a mark far out, and the centre too.", "Densities of states are of both spins, and are converged to about 5%, except beside narrow peaks and in dips. Those at the Fermi level are averaged over about 0.1 eV, so beside a steep edge they take in its tail.", "The rest of the states lies in shells that aren't named, such as most elements' outer s, or in no orbital, as between the atoms. Most metals' empty p shells aren't projected on, so their neighbours' counts and shares take in part of that weight.", "The d shells of La and Y are wide enough to take in part of the neighbours' states, so their weight in the filled states and at the Fermi level can be too high.", "The f shell of La is empty in the free atom, so its count is mixed in from other states, and its weight in the filled states and at the Fermi level depends much on the projection.", "These states are calculated without spin–orbit coupling, which would split In 5p."], "caution": "The crystal's structure or ground state is in some doubt; see the notes after the results.", "values": {"filled_shells": {"La 5d": {"electrons_per_atom": 2.3, "centre_eV": -1.93, "lower_mark_eV": -5.5, "upper_mark_eV": -0.3}, "La 4f": {"electrons_per_atom": 0.1, "centre_eV": -1.21, "lower_mark_eV": -3.6, "upper_mark_eV": -0.2}, "Y 4d": {"electrons_per_atom": 2.0, "centre_eV": -1.84, "lower_mark_eV": -5.4, "upper_mark_eV": -0.3}, "In 5s": {"electrons_per_atom": 1.2, "centre_eV": -5.6, "lower_mark_eV": -6.7, "upper_mark_eV": -3.4}, "In 5p": {"electrons_per_atom": 2.1, "centre_eV": -1.81, "lower_mark_eV": -4.5, "upper_mark_eV": -0.6}}, "states_at_the_fermi_level_per_eV_per_atom": 0.51, "mean_states_per_eV_per_atom_in_ranges_from_the_fermi_level": {"−1.5 to 0 eV": 0.66, "−0.3 to 0 eV": 0.53, "0 to 0.3 eV": 0.45, "0 to 1.5 eV": 1.18}, "shares_at_the_fermi_level_percent": {"La 5d": 35, "Y 4d": 29, "In 5p": 22, "In 5s": 5, "La 4f": 4, "the rest": 5}, "states_at_the_fermi_level_per_eV_per_atom_of_its_element": {"La 5d": 0.71, "La 4f": 0.072, "Y 4d": 0.6, "In 5s": 0.053, "In 5p": 0.23}}, "structure": {"cell": {"a": 5.454, "c": 3.887}, "sites": [["La", "1a", 0, 0, 0], ["Y", "1c", 0.5, 0.5, 0], ["In", "2e", 0, 0.5, 0.5]], "relaxed_in": "r²SCAN", "starting_structure": "a calculated one from the Alexandria database"}, "ground_state": {"method": "r²SCAN", "program": "our DFT code", "energy_above_hull_meV_per_atom": 62, "magnetic_order": "none"}, "notes_on_the_results": {"notes": ["Within 1.5 eV of the Fermi level the density of states, per eV and atom and averaged over about 0.1 eV, is highest (1.84) at +0.80 eV. Within 1.5 eV of the Fermi level it is lowest (0.41) at +0.25 eV.", "The remaining notes are on the crystal's structure and ground state.", "Started from a learned potential's guess instead, DFT relaxes the crystal into another form, with space group P4/mmm and 28.70 Å³ per atom, which is 10 meV per atom lower.", "Another structure of this formula, one built by analogy with a form of LaHoIn₂, in space group Fm-3m, lies 34 meV per atom below the crystal."]}, "run_times": {"this_property": ["Our DFT code, r²SCAN single point with density of states (4 atoms, 441 k-points, 2,448-point k-mesh for the density of states): 36 s on 4 vCPUs (Intel Xeon)."]}}